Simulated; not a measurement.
{"formula": "C14H16CoO9", "space_group": "P-1", "property": "refractive index and optical absorption", "method": {"name": "r²SCAN+rVV10 by independent particles, moved to HSE06's gap, without excitons, local fields, phonons or spin–orbit coupling", "program": "dft", "known_error": "We have no test on magnets, and in our tests on 54 other crystals with direct gaps over 1.2 eV, it missed the refractive index measured below the gap by 3% on average."}, "notes": ["The onsets share the error of HSE06's gap. In our tests on 44 magnetic insulators of 3d metals, HSE06 missed the measured gap, mostly an edge of absorption, by 0.7 eV on average, and was usually too wide.", "The remaining notes are on the crystal's structure and ground state.", "Without a U, the gap in r²SCAN+rVV10 of a compound with moments on an open d shell can be several times too narrow.", "r²SCAN+rVV10 can choose the wrong magnetic order, or give one to a crystal that really has none."], "caution": "Some of these results are doubtful; see the notes after them.", "values": {"refractive_index_at_long_wavelengths": 1.72, "electronic_permittivity": 2.95, "refractive_index_at_589_nm": 1.75, "refractive_index_at_589_nm_by_polarisation": {"at 50° from a": 1.51, "at 43° from b": 1.8, "at 32° from c": 1.92}, "birefringence_at_long_wavelengths": 0.373, "birefringence_at_589_nm": 0.41, "abbe_number": 33, "onset_of_direct_absorption_at_1_per_μm_eV": 5.15, "onset_above_band_gap_eV": 1.47, "onset_of_direct_absorption_at_10_per_μm_eV": 5.2, "direct_absorption_at_589_nm_per_μm": 0, "efficiency_of_an_ideal_solar_cell_0.5_μm_thick_by_direct_absorption_percent": 0.0}, "structure": {"cell": {"a": 4.647, "b": 5.56, "c": 26.436, "alpha": 89.32, "beta": 90.49, "gamma": 85.87}, "sites": [["Co", "1a", 0, 0, 0], ["Co", "1f", 0.5, 0, 0.5], ["H", "2i", 0.049, 0.5333, 0.6384], ["H", "2i", 0.0461, 0.2955, 0.5056], ["H", "2i", 0.0502, 0.8673, 0.875], ["H", "2i", 0.0641, 0.4157, 0.2764], ["H", "2i", 0.0588, 0.1761, 0.8064], ["H", "2i", 0.0689, 0.9391, 0.4331], ["H", "2i", 0.1808, 0.5402, 0.9644], ["H", "2i", 0.2782, 0.379, 0.4652], ["H", "2i", 0.2006, 0.6351, 0.0967], ["H", "2i", 0.2497, 0.5464, 0.1952], ["H", "2i", 0.3088, 0.6801, 0.6747], ["H", "2i", 0.2722, 0.3231, 0.7279], ["H", "2i", 0.3148, 0.7213, 0.4288], ["H", "2i", 0.385, 0.737, 0.3426], ["H", "2i", 0.3765, 0.8104, 0.1419], ["H", "2i", 0.4114, 0.7311, 0.9686], ["C", "2i", 0.1656, 0.6976, 0.6416], ["C", "2i", 0.2051, 0.0818, 0.3138], ["C", "2i", 0.2024, 0.8484, 0.8442], ["C", "2i", 0.2075, 0.2538, 0.2759], ["C", "2i", 0.2079, 0.0168, 0.8062], ["C", "2i", 0.3486, 0.721, 0.5949], ["C", "2i", 0.3927, 0.8703, 0.3124], ["C", "2i", 0.4023, 0.6441, 0.8439], ["C", "2i", 0.4, 0.2208, 0.235], ["C", "2i", 0.4032, 0.3908, 0.1948], ["C", "2i", 0.4059, 0.9893, 0.766], ["C", "2i", 0.4084, 0.7007, 0.108], ["C", "2i", 0.4175, 0.1619, 0.7266], ["C", "2i", 0.485, 0.1353, 0.9329], ["O", "2i", 0.0304, 0.0966, 0.3547], ["O", "2i", 0.2339, 0.6784, 0.9837], ["O", "2i", 0.2348, 0.1849, 0.9495], ["O", "2i", 0.2495, 0.3187, 0.5001], ["O", "2i", 0.2183, 0.8375, 0.4515], ["O", "2i", 0.2695, 0.8834, 0.5628], ["O", "2i", 0.3475, 0.0439, 0.0535], ["O", "2i", 0.379, 0.492, 0.884], ["O", "2i", 0.4336, 0.4247, 0.4083]], "relaxed_in": "r²SCAN+rVV10", "starting_structure": "a measured one from the Crystallography Open Database"}, "ground_state": {"method": "r²SCAN+rVV10", "program": "dft", "energy_above_hull_meV_per_atom": 166, "magnetic_order": "antiferromagnetic", "kind_of_order_is_decided_in_this_method": false}, "notes_on_the_results": {"notes": ["Every transition is moved up by 2.10 eV, which makes the least direct gap 3.69 eV, as in HSE06. That is also its band gap, to within 0.02 eV.", "The transition across r²SCAN+rVV10's least direct gap is forbidden or nearly so: its Kane energy 2|p|²/m is under 0.01 eV. The first transition at that point whose mean Kane energy is 1 eV or more lies 1.97 eV higher.", "Direct absorption that is under 1 per μm, but can still matter in a thick piece, begins at the least direct gap of 3.69 eV.", "Some polarisation reaches 1 per μm at 5.13 eV, and at 5.41 eV all of them do, a spread of 0.28 eV. The first polarisation lies at 10° from a and the last at 48° from c, 62° apart.", "Up to 11 eV, the mean ε₂, smoothed by 0.1 eV, has peaks of 4.6 at 6.2 eV and 2.1 at 9.1 eV.", "The shift exceeds the gap that it corrects, so the strength of the absorption near the edge is uncertain. Where that absorption is strong, the index is uncertain too, even at long wavelengths. In a magnet one shift for all transitions is crude, and those within an ion's own shell, which colour many such crystals, are missing. Local fields would lower the index and the absorption most for light polarised perpendicular to its layers. In our tests on four layered semiconductors, that index less the one within the layers was 0.2 to 0.6 too high, so a large birefringence may be half the real one, and a small one many times too small or of the wrong sign.", "The remaining notes are on the crystal's structure and ground state.", "Its volume ends 5% smaller than in the measured structure from which it began. The calculation leaves out thermal and zero-point expansion."]}, "run_times": {"this_property": ["HSE06 single point with band energies (160 atoms, 6 k-points, bands at 2 k-points, spin-polarised): 4.2 min on 32 vCPUs (AMD EPYC).", "r²SCAN+rVV10 single point with independent-particle optics (160 atoms, 48 k-points, 24-point k-mesh for the optics, 658 bands, k·p interpolation between the k-points, spin-polarised): 12 min on 16 vCPUs (AMD EPYC).", "r²SCAN+rVV10 single point with independent-particle optics (160 atoms, 48 k-points, 1 k-point for the optics, 219 empty bands, spin-polarised): 84 min on 16 vCPUs (AMD EPYC).", "Together these used 28 vCPU-hours."]}}